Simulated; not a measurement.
{"formula": "C14H12ClNO2", "space_group": "P-1", "property": "electric field gradients and quadrupole couplings", "method": {"name": "r²SCAN+rVV10", "program": "dft", "known_error": "In our tests on 74 crystals, 83 quadrupole couplings of various elements lay typically 10% from the measured ones, and within 25% four times in five, though small ones can be far off."}, "notes": ["The gradients are for atoms at rest. Vzz is the tensor's principal value of largest size. A coupling is the size of eQVzz/h, for the isotope's tabulated quadrupole moment Q (Stone, IAEA, INDC(NDS)-0833, 2021). A site's number counts its element's sites in the structure's order.", "Our tests had no ²H, and no ¹⁴N in a molecule. Where water or a CH₃, NH₃ or NH₄ group turns, a measured coupling is an average, and can be far smaller.", "The remaining notes are on the crystal's structure and ground state.", "In a crystal of molecules, the gap in r²SCAN+rVV10 was typically 35 to 45% narrower than by G₀W₀ in our tests."], "caution": "Some of these results are doubtful; see the notes after them.", "structure": {"cell": {"a": 5.476, "b": 7.39, "c": 14.369, "alpha": 81.04, "beta": 79.19, "gamma": 88.2}, "sites": [["C", "2i", 0.0034, 0.4555, 0.2488], ["C", "2i", 0.0551, 0.9632, 0.8474], ["C", "2i", 0.074, 0.0551, 0.7547], ["C", "2i", 0.0796, 0.5345, 0.1538], ["C", "2i", 0.1408, 0.6796, 0.5547], ["C", "2i", 0.1512, 0.4751, 0.316], ["C", "2i", 0.2536, 0.8584, 0.8751], ["C", "2i", 0.2921, 0.0417, 0.6891], ["C", "2i", 0.3026, 0.6313, 0.1242], ["C", "2i", 0.3743, 0.5727, 0.287], ["C", "2i", 0.396, 0.7186, 0.0243], ["C", "2i", 0.4494, 0.6481, 0.1922], ["C", "2i", 0.4716, 0.8447, 0.8081], ["C", "2i", 0.4902, 0.9362, 0.7148], ["H", "2i", 0.0364, 0.4845, 0.8974], ["H", "2i", 0.0795, 0.8625, 0.266], ["H", "2i", 0.0372, 0.7551, 1.0031], ["H", "2i", 0.1168, 0.0311, 0.1016], ["H", "2i", 0.1681, 0.6216, 0.7309], ["H", "2i", 0.1608, 0.7985, 0.5891], ["H", "2i", 0.1482, 0.7224, 0.4785], ["H", "2i", 0.2898, 0.5812, 0.5654], ["H", "2i", 0.3419, 0.0756, 0.3376], ["H", "2i", 0.3789, 0.2751, 0.8302], ["H", "2i", 0.3752, 0.2381, 0.1717], ["H", "2i", 0.4846, 0.5888, 0.3403], ["O", "2i", 0.0963, 0.4045, 0.4098], ["O", "2i", 0.3811, 0.2497, 0.0058], ["N", "2i", 0.2176, 0.7654, 0.9695], ["Cl", "2i", 0.3121, 0.161, 0.5734]], "relaxed_in": "r²SCAN+rVV10", "starting_structure": "a measured one from the Crystallography Open Database"}, "values": {"sites": {"C1": {"Vzz_1e21_V_per_m2": 2.02, "asymmetry": 0.23}, "C2": {"Vzz_1e21_V_per_m2": 2.6, "asymmetry": 0.19}, "C3": {"Vzz_1e21_V_per_m2": 2.68, "asymmetry": 0.22}, "C4": {"Vzz_1e21_V_per_m2": 3.09, "asymmetry": 0.05}, "C5": {"Vzz_1e21_V_per_m2": 4.65, "asymmetry": 0.1}, "C6": {"Vzz_1e21_V_per_m2": -3.66, "asymmetry": 0.07}, "C7": {"Vzz_1e21_V_per_m2": -2.95, "asymmetry": 0.11}, "C8": {"Vzz_1e21_V_per_m2": -3.42, "asymmetry": 0.89}, "C9": {"Vzz_1e21_V_per_m2": 1.64, "asymmetry": 0.75}, "C10": {"Vzz_1e21_V_per_m2": 2.17, "asymmetry": 0.32}, "C11": {"Vzz_1e21_V_per_m2": 3.25, "asymmetry": 0.69}, "C12": {"Vzz_1e21_V_per_m2": 3.41, "asymmetry": 0.09}, "C13": {"Vzz_1e21_V_per_m2": 2.69, "asymmetry": 0.31}, "C14": {"Vzz_1e21_V_per_m2": 2.46, "asymmetry": 0.2}, "H1": {"Vzz_1e21_V_per_m2": 2.81, "asymmetry": 0.07, "isotope": "2H", "quadrupole_coupling_size_MHz": 0.194, "highest_NQR_line_MHz": 0.149}, "H2": {"Vzz_1e21_V_per_m2": 2.85, "asymmetry": 0.06, "isotope": "2H", "quadrupole_coupling_size_MHz": 0.197, "highest_NQR_line_MHz": 0.151}, "H3": {"Vzz_1e21_V_per_m2": 3.39, "asymmetry": 0.19, "isotope": "2H", "quadrupole_coupling_size_MHz": 0.234, "highest_NQR_line_MHz": 0.187}, "H4": {"Vzz_1e21_V_per_m2": 2.78, "asymmetry": 0.09, "isotope": "2H", "quadrupole_coupling_size_MHz": 0.192, "highest_NQR_line_MHz": 0.149}, "H5": {"Vzz_1e21_V_per_m2": 2.88, "asymmetry": 0.08, "isotope": "2H", "quadrupole_coupling_size_MHz": 0.199, "highest_NQR_line_MHz": 0.153}, "H6": {"Vzz_1e21_V_per_m2": 2.72, "asymmetry": 0.08, "isotope": "2H", "quadrupole_coupling_size_MHz": 0.188, "highest_NQR_line_MHz": 0.145}, "H7": {"Vzz_1e21_V_per_m2": 2.82, "asymmetry": 0.09, "isotope": "2H", "quadrupole_coupling_size_MHz": 0.195, "highest_NQR_line_MHz": 0.15}, "H8": {"Vzz_1e21_V_per_m2": 2.73, "asymmetry": 0.09, "isotope": "2H", "quadrupole_coupling_size_MHz": 0.189, "highest_NQR_line_MHz": 0.146}, "H9": {"Vzz_1e21_V_per_m2": 2.88, "asymmetry": 0.06, "isotope": "2H", "quadrupole_coupling_size_MHz": 0.199, "highest_NQR_line_MHz": 0.152}, "H10": {"Vzz_1e21_V_per_m2": 2.85, "asymmetry": 0.04, "isotope": "2H", "quadrupole_coupling_size_MHz": 0.197, "highest_NQR_line_MHz": 0.15}, "H11": {"Vzz_1e21_V_per_m2": 2.87, "asymmetry": 0.06, "isotope": "2H", "quadrupole_coupling_size_MHz": 0.198, "highest_NQR_line_MHz": 0.152}, "H12": {"Vzz_1e21_V_per_m2": 2.89, "asymmetry": 0.06, "isotope": "2H", "quadrupole_coupling_size_MHz": 0.2, "highest_NQR_line_MHz": 0.153}, "O1": {"Vzz_1e21_V_per_m2": 17.0, "asymmetry": 0.65, "isotope": "17O", "quadrupole_coupling_size_MHz": 10.5, "highest_NQR_line_MHz": 2.96}, "O2": {"Vzz_1e21_V_per_m2": -15.1, "asymmetry": 0.26, "isotope": "17O", "quadrupole_coupling_size_MHz": 9.34, "highest_NQR_line_MHz": 2.76}, "N": {"Vzz_1e21_V_per_m2": -7.58, "asymmetry": 0.24, "isotope": "14N", "quadrupole_coupling_size_MHz": 3.75, "highest_NQR_line_MHz": 3.03}, "Cl": {"Vzz_1e21_V_per_m2": 34.6, "asymmetry": 0.12, "Vzz_axis": "towards a neighbouring C", "isotope": "35Cl", "quadrupole_coupling_size_MHz": 68.4, "highest_NQR_line_MHz": 34.3}}}, "ground_state": {"method": "r²SCAN+rVV10", "program": "dft", "energy_above_hull_meV_per_atom": 234, "magnetic_order": "none"}, "notes_on_the_results": {"notes": ["By Löwdin's projections, Cl's p orbital along the axis of Vzz holds 1.28 electrons, and the two across it 1.94 each on average. These counts move charge from anions to cations, so they compare only between sites with like neighbours, and to about 0.03 electron. In our tests such counts followed large changes of a gradient, but not always those of about 10%.", "Where the asymmetry is near 1, Vzz's sign and axis say little.", "The remaining notes are on the crystal's structure and ground state.", "Its volume ends 8% smaller than in the measured structure from which it began. The calculation leaves out thermal and zero-point expansion."]}, "run_times": {"this_property": ["r²SCAN+rVV10 single point with electric field gradients (60 atoms, 80 k-points): 22 s on 16 vCPUs (AMD EPYC).", "r²SCAN+rVV10 single point (60 atoms, 80 k-points): 23 s on 16 vCPUs (AMD EPYC).", "Together these used 12 vCPU-minutes."]}}